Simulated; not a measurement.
{"formula": "Sc2CoAs", "space_group": "Amm2", "property": "magnetocrystalline anisotropy and orbital moments", "method": {"name": "r²SCAN with spin–orbit coupling, in the projected form, by second variation, summed by tetrahedra", "program": "dft", "known_error": "On 20 ferromagnetic metals in our tests, given their measured structures and orders, it had the measured easy direction for 16 and the anisotropy constant within a factor of two for 10, but another order can reverse its sign. r²SCAN has no unique form for spins that can tilt. On 60 random magnets with small cells, in the DFT code but with smearing, older PAW data and coarser k-meshes, the spin–orbit part in its multicollinear form, which we trust less, differed from the projected form's by a median of 21%, and had the other sign for 6. In the projected form, second variation came within 10% of self-consistent runs for 56 of the 58 of those that had both."}, "notes": ["The anisotropy is for 0 K, and includes the dipolar energy. We haven't tested the orbital moments against measurements.", "An element's sites are numbered as they come in the structure.", "The remaining notes are on the crystal's structure and ground state.", "r²SCAN puts the magnetic metals Cr, Fe and Co too low in energy beside many of their compounds, so one that has been made can seem unstable, most of all where that element is among its competing phases.", "r²SCAN can give a metal moments that are too large, or that the real one lacks, and can choose the wrong order."], "values": {"anisotropy_constant_MJ_per_m3": 0.0052, "anisotropy_energy_meV_per_magnetic_atom": 0.0023, "hard_axis": "a", "direction_is_clear_of_the_k_point_error": false, "orbital_moments_μB": {"spins along c": {"Sc1": 0.002, "Co": 0.062}, "spins along b": {"Sc1": -0.008, "Co": 0.058}}}, "structure": {"cell": {"a": 3.938, "b": 3.612, "c": 9.953}, "sites": [["Sc", "2a", 0, 0, 0], ["Sc", "2b", 0.5, 0, 0.2877], ["Co", "2a", 0, 0, 0.731], ["As", "2b", 0.5, 0, 0.5718]], "relaxed_in": "r²SCAN", "starting_structure": "a calculated one from the Alexandria database"}, "ground_state": {"method": "r²SCAN", "program": "dft", "energy_above_hull_meV_per_atom": 89, "magnetic_order": "antiferromagnetic"}, "notes_on_the_results": {"notes": ["In the calculated order, spins are parallel out to 3.61 Å, and opposed in all of the Co–Co pairs at 3.94 Å and in none at 5.29 Å. The real crystal's pattern can be another.", "Spin–orbit coupling is added to the collinear state by second variation. In r²SCAN the spin moments within atomic spheres are Sc1 ±0.19, Co ±1.39 μB.", "The easiest direction comes out as c. Spins along b cost 0.0023 meV per magnetic atom more, and along a, the hardest, 0.0869. The barrier between the first two is K = 0.0052 MJ/m³, to within about 0.0130 from the k-points and how they are summed. K is too near its error, so which direction is easier isn't settled.", "In meV per magnetic atom, the energy along b less that along c is made of +0.0160 from spin–orbit coupling in second variation with smearing, −0.0089 from removing the smearing and −0.0048 from the dipolar fields between the atoms (without a sample's shape). Half the change in each element's spin–orbit energy is Sc −0.0081, Co +0.0188, As +0.0058. That splits what two elements cause together equally between them, and would add up to the first part if second order were exact. The shares leave out what removing the smearing adds, so they are at best a rough guide to which element causes the anisotropy.", "Orbital moments are means over a site's atoms, projected on orthogonalised (Löwdin) atomic orbitals, in second variation, and positive where parallel to the atom's spin.", "The dipolar part is summed over the spin density of the run without spin–orbit coupling. It leaves out each atom's field on itself, taking an atom to be all the points that lie nearest to it. With touching spheres as the atoms, it would be −0.0050 meV per magnetic atom, in place of −0.0048.", "In its projected form, r²SCAN sees the spin density only along the direction that is being tested, so a tilt of the spins away from that direction has no exchange field.", "The finest k-mesh has 2,592 points. The directions' energies are summed on it by tetrahedra, which have no smearing but converge more slowly with the k-mesh. The density, the spin and orbital moments and the elements' shares have a Gaussian smearing of 0.1 eV. The PAW data and the cutoff, of 561 eV, are the defaults of the DFT code."]}, "run_times": {"this_property": ["r²SCAN single point (8 atoms, 324 k-points, spin-polarised): 38 s on 4 vCPUs (Intel Xeon).", "NumPy and SciPy, dipolar sum over the spin density: 4 s on 4 vCPUs (Intel Xeon).", "r²SCAN single point with force-theorem magnetic anisotropy, continued from the converged state (8 atoms, 324 k-points, 2,592-point k-mesh for the non-self-consistent bands, spin-polarised): 4.4 min on 4 vCPUs (Intel Xeon).", "Together these used 20 vCPU-minutes."]}}